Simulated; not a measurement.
{"material": "amorphous In₈₇Hf₁₃ oxide", "family": "amorphous oxide semiconductors", "design": {"base": "In", "second": "Hf", "second_percent": 13, "third": null, "third_percent": 0, "fourth": null, "fourth_percent": 0}, "nominal_atomic_percent": {"Hf": 5.07, "In": 33.92, "O": 61.01}, "method": "One cell of this glass, which learned potentials quenched from the melt and DFT then relaxed. One cell's values scatter about the glass's. Springs kept the hot anions from pairing. So fast a quench leaves more disorder than a real glass has, and the composition may really crystallise or unmix. VASP then calculated the cells in r²SCAN+rVV10 at one k-point, without spin. A cell counts as relaxed if no force is over 0.15 eV/Å. A learned potential proposes how the ions follow a strain or a field, and directions in which it slides are pinned. That can leave one cell's modulus a fifth too high. The moduli are Voigt's averages, an upper bound. Neighbours are counted within 1.32 times the cation's usual distance to its three nearest anions, and their means are over the cations. The mean bond length averages each kind of bond's median. The formation energy is from the elements' crystals and molecules, whose runs had their own cutoff and k-meshes, with no correction. The electrons' responses are plain r²SCAN's. ε∞ is from our DFT code, by perturbation theory on a 3×3×3 mesh, with the cells as VASP had relaxed them. The ions' part of κ is VASP's, with Born charges from a finite field at one k-point. The spectrum is VASP's, of independent electrons on a 3×3×3 mesh, with the empty bands raised by HSE06's shift. Tauc's line is fitted where α is 30,000 to 200,000 per cm, and no gap is given where it ends well below the cells' lowest transitions. The index is at 633 nm, from our DFT code's ε∞, with that spectrum's dispersion.", "check_against_measurements": {"summary": "Against measurements on dense films and bulk glasses of oxides and oxynitrides, this method's mean error, and its root-mean-square error in a change, were: density 1% low and 5% (45 cases); Young's modulus 18% low and 21% (29 cases); index 1% high and 3% (34 cases); dielectric constant κ 3% low and 37% (76 cases); Tauc gap 13% low and 23% (31 cases, and 1 with no value). Over amorphous materials of all sorts, they were 1% high and 2% for 50 bond lengths, and 1% high and 13% for 53 coordination numbers. No formation energy or thermal conductivity was compared. Those cases had ε∞ from VASP's finite field at one k-point, so the index and κ with our DFT code's ε∞ haven't been compared with measurements.", "properties": {"density": {"bar": "met", "least_change_taken_as_resolved": "12%"}, "Young's modulus": {"bar": "missed, with an error in a change of 21% (23% among films), against a bar of 11% and 64% for predicting no change", "least_change_taken_as_resolved": "26%"}, "refractive index": {"bar": "missed, with an error in a change of 4.1% among films, against a bar of 3.5% and 19% for predicting no change", "least_change_taken_as_resolved": "7%"}, "dielectric constant κ": {"bar": "missed, with an error in a change of 37% (45% among films), against a bar of 15% and 90% for predicting no change", "least_change_taken_as_resolved": "57%"}, "mean bond length": {"bar": "missed, with an error in a change of 2.7% among films, against a bar of 2% and 22% for predicting no change", "least_change_taken_as_resolved": "4%"}, "mean coordination number": {"bar": "missed, with an error in a change of 13% (15% among films), against a bar of 10% and 69% for predicting no change", "least_change_taken_as_resolved": "17%"}}}, "atoms_in_the_cell": {"Hf": 5, "In": 34, "O": 61}, "density_g_per_cm3": 7.175, "youngs_modulus_gpa": 123.836, "mean_coordination": 5.718, "mean_bond_length_angstrom": 2.147, "formation_energy_ev_per_atom": -2.079, "static_dielectric_constant": 16.35, "refractive_index": 2.148, "bulk_modulus_gpa": 120.588, "shear_modulus_gpa": 46.595, "electronic_dielectric_constant": 4.384, "hse06_gap_between_levels_at_gamma_ev": 2.491, "failures": [], "structure_from_the_learned_potential": {"cubic_cell_side_angstrom": 11.018, "positions_angstrom": {"Hf": [[2.785, 0.829, 7.658], [5.188, 3.185, 7.549], [4.512, 8.753, 0.353], [9.076, 10.269, 8.995], [1.595, 7.953, 1.594]], "In": [[1.095, 10.327, 10.386], [3.742, 5.948, 3.001], [6.752, 5.342, 4.663], [10.043, 7.023, 9.938], [3.753, 3.283, 4.534], [7.756, 9.398, 0.905], [6.83, 6.24, 1.277], [9.007, 1.468, 0.84], [1.729, 5.51, 10.743], [8.055, 0.453, 3.953], [9.651, 6.246, 2.119], [4.286, 9.001, 8.073], [9.06, 3.441, 3.576], [4.156, 6.201, 6.321], [0.623, 1.285, 5.239], [10.515, 9.721, 2.998], [3.015, 0.449, 2.531], [0.845, 6.295, 4.611], [10.87, 2.083, 8.892], [8.334, 2.097, 6.747], [7.147, 7.594, 8.775], [2.968, 2.45, 10.631], [5.419, 8.665, 3.46], [9.258, 5.249, 6.819], [5.128, 0.406, 5.22], [5.992, 0.999, 9.909], [5.874, 2.894, 1.713], [1.176, 8.182, 7.73], [2.176, 9.247, 4.983], [1.04, 3.471, 2.385], [1.5, 4.453, 7.76], [7.936, 4.23, 9.875], [4.87, 5.521, 9.778], [8.243, 8.705, 5.633]], "O": [[3.93, 10.037, 4.097], [6.613, 1.867, 8.037], [5.049, 4.302, 3.115], [2.785, 5.297, 4.867], [2.0, 1.871, 1.349], [10.268, 0.593, 10.328], [4.421, 10.74, 7.061], [2.384, 9.633, 8.776], [3.053, 7.994, 6.605], [5.812, 9.698, 1.594], [10.162, 2.881, 1.813], [1.793, 2.596, 4.113], [10.956, 7.658, 3.037], [4.548, 1.585, 3.451], [6.911, 1.405, 5.385], [3.566, 4.826, 7.91], [3.893, 2.066, 6.264], [5.074, 9.904, 9.829], [8.048, 7.744, 2.14], [8.202, 3.958, 5.556], [0.211, 6.69, 0.587], [2.914, 9.737, 1.206], [8.67, 6.186, 8.569], [2.886, 7.409, 0.07], [6.711, 9.794, 4.608], [0.306, 9.395, 1.018], [3.478, 4.466, 10.796], [6.281, 4.564, 8.591], [1.214, 10.74, 3.635], [0.901, 6.395, 8.875], [10.752, 9.068, 9.05], [7.536, 2.422, 10.794], [9.289, 3.472, 8.259], [1.055, 3.69, 9.732], [0.224, 5.203, 6.34], [5.3, 4.358, 5.855], [9.468, 10.058, 4.747], [6.132, 4.579, 0.341], [7.927, 9.217, 7.639], [1.65, 10.849, 6.319], [5.267, 6.88, 4.603], [1.772, 1.035, 9.478], [4.11, 2.052, 8.874], [8.766, 5.676, 0.201], [2.487, 7.712, 3.417], [0.52, 8.078, 5.751], [7.858, 5.12, 2.896], [2.0, 5.33, 1.954], [9.684, 1.807, 4.839], [5.888, 7.27, 10.501], [5.298, 7.186, 7.916], [8.907, 10.737, 2.07], [10.667, 4.927, 3.469], [4.983, 7.245, 1.921], [8.141, 6.689, 5.672], [4.777, 1.6, 0.499], [7.693, 10.86, 10.361], [8.517, 8.457, 10.208], [1.221, 2.344, 7.187], [9.592, 0.699, 7.703], [7.624, 2.087, 2.606]]}}, "structure_relaxed_by_dft": {"cubic_cell_side_angstrom": 11.013, "positions_angstrom": {"Hf": [[2.774, 0.826, 7.663], [5.179, 3.189, 7.545], [4.52, 8.741, 0.347], [9.088, 10.269, 9.002], [1.6, 7.938, 1.594]], "In": [[1.118, 10.326, 10.406], [3.742, 5.951, 3.003], [6.75, 5.335, 4.663], [10.045, 7.03, 9.929], [3.748, 3.278, 4.53], [7.747, 9.389, 0.913], [6.825, 6.231, 1.283], [8.996, 1.463, 0.837], [1.728, 5.507, 10.728], [8.053, 0.45, 3.95], [9.653, 6.239, 2.111], [4.291, 9.0, 8.061], [9.054, 3.436, 3.575], [4.153, 6.2, 6.319], [0.616, 1.274, 5.233], [10.509, 9.706, 2.993], [3.018, 0.445, 2.527], [0.835, 6.285, 4.619], [10.862, 2.09, 8.895], [8.325, 2.098, 6.748], [7.146, 7.6, 8.769], [2.975, 2.448, 10.634], [5.417, 8.664, 3.466], [9.245, 5.244, 6.823], [5.129, 0.411, 5.217], [5.994, 0.986, 9.897], [5.867, 2.89, 1.714], [1.177, 8.197, 7.723], [2.172, 9.244, 4.975], [1.037, 3.479, 2.392], [1.499, 4.448, 7.749], [7.929, 4.226, 9.873], [4.866, 5.527, 9.77], [8.254, 8.705, 5.635]], "O": [[3.928, 10.038, 4.095], [6.605, 1.865, 8.034], [5.039, 4.304, 3.104], [2.777, 5.298, 4.872], [2.011, 1.889, 1.359], [10.269, 0.59, 10.33], [4.422, 10.74, 7.058], [2.392, 9.644, 8.773], [3.055, 7.994, 6.598], [5.799, 9.698, 1.596], [10.165, 2.858, 1.818], [1.789, 2.595, 4.116], [10.961, 7.643, 3.035], [4.547, 1.591, 3.44], [6.91, 1.409, 5.379], [3.567, 4.816, 7.905], [3.886, 2.063, 6.263], [5.095, 9.888, 9.816], [8.047, 7.741, 2.151], [8.194, 3.956, 5.553], [0.214, 6.689, 0.579], [2.901, 9.735, 1.183], [8.668, 6.191, 8.566], [2.894, 7.398, 0.059], [6.712, 9.786, 4.616], [0.299, 9.375, 1.02], [3.473, 4.462, 10.778], [6.282, 4.567, 8.579], [1.212, 10.741, 3.625], [0.913, 6.398, 8.856], [10.757, 9.064, 9.052], [7.527, 2.419, 10.784], [9.281, 3.472, 8.257], [1.031, 3.701, 9.73], [0.213, 5.184, 6.331], [5.292, 4.354, 5.847], [9.473, 10.057, 4.746], [6.12, 4.575, 0.336], [7.929, 9.224, 7.638], [1.638, 10.831, 6.322], [5.264, 6.876, 4.6], [1.772, 1.041, 9.486], [4.093, 2.058, 8.865], [8.765, 5.672, 0.201], [2.496, 7.722, 3.411], [0.508, 8.07, 5.75], [7.852, 5.115, 2.894], [1.994, 5.347, 1.952], [9.677, 1.804, 4.834], [5.894, 7.274, 10.5], [5.289, 7.171, 7.921], [8.903, 10.727, 2.071], [10.66, 4.918, 3.466], [4.982, 7.247, 1.916], [8.133, 6.689, 5.677], [4.777, 1.585, 0.495], [7.699, 10.856, 10.368], [8.522, 8.46, 10.208], [1.225, 2.336, 7.188], [9.59, 0.704, 7.699], [7.617, 2.082, 2.6]]}}, "run_times": ["r²SCAN response to a field in our DFT code, 4 runs (100 atoms): 32 to 35 s each on one H100."]}